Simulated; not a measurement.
{"formula": "MoO2", "space_group": "P2_1/c", "property": "relaxed structure and ground state", "method": {"name": "r²SCAN+D3", "program": "dft", "in_general": "The crystal is relaxed with density functional theory in a plane-wave PAW code, using r²SCAN+D3, with spin. That is r²SCAN, a meta-GGA functional, with the D3(BJ) correction for dispersion forces. DFT starts from a learned potential's guess (PET-MAD or PET-OMat) where that lies near the starting structure, and from the starting structure too where the guess goes far. A few collinear magnetic orders are tried wherever a moment survives, and the relaxation keeps the starting symmetry unless such an order lowers it. All this is at 0 K, for perfectly ordered crystals, without zero-point energy, spin–orbit coupling or a Hubbard U. D3 adds an attraction between pairs of atoms, whose strength goes by their elements and their numbers of neighbours. It is used with Becke–Johnson damping and without its three-body term. D4 has one, but its pair terms differ too, since they depend on charges and have other fitted numbers. In the binding between layers, chains or molecules, that difference outweighed the triples in about half of 38 crystals that we compared. For some elements the pairs' strength can change abruptly with the number of neighbours, which put steps of up to 75 meV per atom in the energies of their measured crystals as we scaled the cells. Such steps turned up with Cr, Mn, Fe, Co, Ni, Ge, Mo, Tc, Ru, Pd, In, Sn, W, Re, Tl and Pb, though seldom with some of them."}, "notes": ["The dispersion term of r²SCAN+D3 can change abruptly with an atom's number of neighbours. As we scaled measured crystals' cells, this put steps of up to 13 meV per atom in the energies of some with Mo. We didn't check this crystal or its elements' references for such a step. One could make its cell and energy wrong."], "values": {"volume_Å3_per_atom": 10.88, "density_g_per_cm3": 6.51, "formation_energy_eV_per_atom": -2.116, "band_gap_eV": 0.0, "magnetic_order": "none"}, "structure": {"cell": {"a": 5.522, "b": 4.865, "c": 5.624, "beta": 120.21}, "sites": [["Mo", "4e", 0.2299, 0.0079, 0.2131], ["O", "4e", 0.1129, 0.7171, 0.3767], ["O", "4e", 0.3898, 0.1963, 0.5926]], "relaxed_in": "r²SCAN+D3", "starting_structure": "a calculated one from the Materials Project", "before_relaxation": {"space_group": "P2_1/c", "cell": {"a": 5.541, "b": 4.869, "c": 5.641, "beta": 120.18}, "sites": [["Mo", "4e", 0.2299, 0.0078, 0.2132], ["O", "4e", 0.1118, 0.719, 0.3777], ["O", "4e", 0.3906, 0.1979, 0.5917]]}}, "notes_on_the_results": {"notes": ["Relaxed MoO₂: space group P2_1/c, 12 atoms in the primitive cell, 10.88 Å³ per atom, 6.51 g/cm³", "Neighbours: Mo has 6 O at 1.97 to 2.07 Å and 1 Mo at 2.46 Å [MoO₆ octahedron, angles 83 to 103°]. O1 has 3 Mo (1 at 1.97, 1 at 1.98 and 1 at 1.99 Å). O2 has 3 Mo (1 at 1.98 and 2 at 2.07 Å).", "Formation energy: −2.116 eV per atom, from bcc Mo (space group Im-3m) and O₂ molecules.", "Magnetism: no moments. No lower state came from starting with parallel or opposed spins.", "Band gap (r²SCAN+D3): none, so it is a metal. Its electrons could fill whole bands, but these overlap the next by at least 0.92 eV. The density of states at the Fermi level, averaged over about 0.1 eV, is 0.16 per eV per atom."]}, "run_times": {"this_calculation": ["r²SCAN+D3 single point, 7 runs (12 atoms): from 6 s (144 k-points, light settings) to 40 s (126 k-points, spin-polarised, light settings) on 4 vCPUs, summing to 2.1 min.", "r²SCAN+D3 single point, 4 runs: from 5 s (12 atoms, 126 k-points, spin-polarised, light settings) to 16 s (12 atoms, 672 k-points) on 16 vCPUs, summing to 42 s.", "r²SCAN+D3 relaxation (12 atoms, 288 k-points, 7 steps): 14 s on 16 vCPUs (Intel Xeon).", "r²SCAN+D3 single point with band energies (12 atoms, 320 k-points, bands at 510 k-points): 28 s on 16 vCPUs (AMD EPYC).", "s-dftd3, D3 dispersion energies at several volumes (12 atoms): 1 s on 4 vCPUs (AMD EPYC).", "Together these used 31 vCPU-minutes."]}}